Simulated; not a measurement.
{"formula": "Al2AsP", "space_group": "I-42d", "property": "Seebeck coefficient against doping and temperature", "of": {"carriers": "electrons"}, "method": {"name": "Boltzmann equation at a constant relaxation time, on HSE06's bands with spin–orbit coupling, as our own script fitted them to its levels and r²SCAN's", "program": "The DFT code and BoltzTraP2 26.3.1"}, "notes": ["BoltzTraP2 interpolated the bands from 267 k-points that symmetry leaves distinct, and misses further points near the edges by about 1 meV.", "Each mass is that of one parabolic band with as many electrons and the same conductivity or Seebeck coefficient.", "The values without an axis are for grains of all orientations side by side.", "While one sign of carrier conducts, the coefficient depends on how the relaxation time changes with energy, and not on its length. The second set of values has scattering in proportion to the density of states, which in doped crystals missed measurements by more, nearly always falling short, and sometimes had the wrong sign.", "The highest power factor is sought among the dopings of 10¹⁷ to 10²¹ per cm³ that give the coefficient the carriers' own sign, and leave the Fermi level within 0.5 eV of the gap.", "Doping only moves the Fermi level in the static crystal's bands, which is crude at 10²¹ per cm³. Phonon drag and polarons are left out, and whether the crystal can be so doped or so heated isn't calculated.", "The remaining notes are on the crystal's structure and ground state.", "The gap in r²SCAN is typically 20 to 30% too narrow, by our tests."], "caution": "Some of these results are doubtful; see the notes after them.", "values": {"net_doping_per_cm3": [1e+18, 1e+19, 1e+20, 1e+21], "seebeck_coefficient_microvolt_per_K": {"300 K": [-454, -260, -97, -24], "600 K": [-546, -349, -166, -49], "900 K": [-601, -403, -214, -73]}, "seebeck_coefficient_with_scattering_by_density_of_states_microvolt_per_K": {"300 K": [-400, -212, -64, -6], "600 K": [-492, -297, -120, -18], "900 K": [-545, -348, -161, -33]}, "seebeck_coefficient_by_axis_microvolt_per_K": {"a": {"300 K": [-453, -259, -97, -27], "600 K": [-546, -349, -166, -54], "900 K": [-602, -405, -216, -79]}, "c": {"300 K": [-457, -262, -97, -18], "600 K": [-546, -349, -165, -38], "900 K": [-598, -400, -210, -59]}}, "conductivity_over_relaxation_time_1e18_per_ohm_m_s": {"300 K": [0.086, 0.86, 8.2, 65], "600 K": [0.082, 0.82, 7.9, 64], "900 K": [0.078, 0.78, 7.6, 62]}, "conductivity_over_relaxation_time_by_axis_1e18_per_ohm_m_s": {"a": {"300 K": [0.088, 0.87, 8.3, 68], "600 K": [0.083, 0.83, 8.0, 67], "900 K": [0.079, 0.79, 7.7, 66]}, "c": {"300 K": [0.082, 0.83, 8.0, 60], "600 K": [0.079, 0.79, 7.7, 57], "900 K": [0.075, 0.75, 7.3, 54]}}, "fermi_level_above_the_conduction_band_bottom_eV": {"300 K": [-0.07, 0.0, 0.1, 0.42], "600 K": [-0.2, -0.07, 0.08, 0.42], "900 K": [-0.35, -0.16, 0.04, 0.4]}, "conductivity_mass_in_electron_masses": {"300 K": [0.33, 0.33, 0.34, 0.43], "600 K": [0.34, 0.34, 0.36, 0.44], "900 K": [0.36, 0.36, 0.37, 0.45]}, "seebeck_mass_in_electron_masses": {"300 K": [0.74, 0.74, 0.75, 0.81], "600 K": [0.75, 0.75, 0.76, 0.82], "900 K": [0.77, 0.77, 0.78, 0.84]}, "highest_power_factor_over_relaxation_time_1e10_W_per_m_K2_s": {"300 K": 8.1, "600 K": 22, "900 K": 40}, "doping_at_that_power_factor_per_cm3": {"300 K": 5e+19, "600 K": 2e+20, "900 K": 3e+20}, "seebeck_coefficient_at_that_power_factor_microvolt_per_K": {"300 K": -136, "600 K": -135, "900 K": -138}, "gap_of_these_bands_eV": 2.09}, "structure": {"cell": {"a": 5.578, "c": 11.148}, "sites": [["Al", "8d", 0.2611, 0.25, 0.125], ["As", "4a", 0, 0, 0], ["P", "4b", 0, 0, 0.5]], "relaxed_in": "r²SCAN", "starting_structure": "a calculated one from the Alexandria database"}, "ground_state": {"method": "r²SCAN", "program": "dft", "energy_above_hull_meV_per_atom": 3, "magnetic_order": "none"}, "notes_on_the_results": {"notes": ["The bands are r²SCAN's, corrected by a fit to HSE06's own levels at 56 k-points. Near the edges the fit misses a point that is left out of it by about 1 meV, on average.", "The bands have a gap of 2.09 eV, against a gap of 1.78 eV in r²SCAN with spin–orbit coupling.", "Within 0.3 eV of their bottom, the conduction bands have minima at Γ (one valley) and at the zone-boundary point k = (0, 0, 1) (one valley, shared by 2 bands). Here k is in the reciprocal axes of the conventional cell. Valleys with a barrier of under 15 meV between them count as one."], "on_the_method": {"known_error": "In our only tests with gaps over 1 eV in r²SCAN, on three oxides and TiCoSb, whose gaps reach 2.2 eV, it fell short of all 14 measured coefficients, typically by a third."}}, "run_times": {"this_property": ["r²SCAN+SOC single point with band energies, 3 runs (8 atoms, 75 k-points): from 8 s (bands at 30 k-points) to 27 s (bands at 167 k-points) on 16 vCPUs (AMD EPYC), summing to 57 s.", "r²SCAN+SOC single point with band energies (8 atoms, 75 k-points, bands at 8 k-points): 17 s on 4 vCPUs (AMD EPYC).", "Gaussian-process model of a hybrid's correction to the bands, 3 runs: 1 to 2 s each on 4 vCPUs (AMD EPYC), summing to 4 s.", "HSE06+SOC single point with band energies, 2 runs (8 atoms, 32 k-points, light settings): 1.9 min (bands at 20 k-points) and 1.9 min (bands at 28 k-points) on 16 vCPUs (AMD EPYC).", "BoltzTraP2, band interpolation and Boltzmann transport (8 atoms, 18 bands, 267 irreducible k-points): 6 s on 4 vCPUs (AMD EPYC).", "BoltzTraP2, band interpolation and search for valleys (8 atoms, 18 bands, 267 irreducible k-points): 2 s on 4 vCPUs (AMD EPYC).", "Together these used 79 vCPU-minutes."]}}